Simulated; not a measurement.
{"series": "surface segregation, as the face changes (dopant: S; crystal: Si; cover: none)", "what_changes": "the face", "about": "These values are gathered from the members' own records, and the series may have further members that aren't given here. A pair of members is compared in the methods that have both. The methods disagree on it if two put it in opposite orders, each by more than any stated margin, and it's otherwise too close to tell if one is within that margin. Signs are counted likewise. A percentage is null where the mean size is within the margin. Agreement between methods doesn't show that they're right.", "quantities": [{"quantity": "the segregation energy from a deep layer to the lowest site in the outermost layer of the atoms that it replaces, with any cover left in place, in eV", "methods_and_checks": ["Plane-wave PAW DFT on slabs in the DFT code, with no zero-point terms. The structures were relaxed with r²SCAN+rVV10, and any other method is a single point on those. This sort of step missed our check against measurements. Against 6 measured segregation enthalpies on Si(001) and Ge(001), r²SCAN+rVV10 was off by 0.29 eV on average (53% of their mean size), and too low in 4. On the same structures the error was 0.30 eV (53%) in HSE06-D3(BJ), 0.26 eV (47%) in rev-vdW-DF2, 0.28 eV (51%) in RPBE. Of 9 differences over 0.3 eV between those cases, r²SCAN+rVV10 had the right sign in 8, and was off by 0.39 eV (72%) on average. The references are all one laboratory's, from growth that may not have reached equilibrium, and no compound was checked. RPBE has no dispersion term, so can put a state that dispersion binds, as it does a large adsorbed molecule, far too high. The methods' agreement is therefore also counted without it. "], "members": [{"member": "(001)-2×1", "note": "Its own record lists a doubt. On a finer k-mesh, r²SCAN+rVV10 gives -3.02 eV. Its deep reference's carrier lies at the surface, so the value depends on that depth. The program warned of one of its states in HSE06-D3(BJ).", "r²SCAN+rVV10": -3.1, "HSE06-D3(BJ)": -3.28, "rev-vdW-DF2": -2.89, "RPBE": -2.94}, {"member": "(001)-2×1 in a cell of four dimers", "note": "Its own record lists a doubt. On a finer k-mesh, r²SCAN+rVV10 gives -3.16 eV.", "r²SCAN+rVV10": -3.12, "HSE06-D3(BJ)": -3.33, "rev-vdW-DF2": -2.86, "RPBE": -2.94}, {"member": "(111)-2×2 with adatoms", "note": "Its own record lists a doubt.", "r²SCAN+rVV10": -1.76, "HSE06-D3(BJ)": -1.89, "rev-vdW-DF2": -1.7, "RPBE": -1.75}], "agreement": {"margin": 0.03, "all methods but RPBE": {"on_each_member's_sign": {"agree": 3, "disagree": 0}, "on_each_pair's_order": {"agree": 2, "disagree": 0, "too_close_to_tell": 1}}, "all methods": {"on_each_member's_sign": {"agree": 3, "disagree": 0}, "on_each_pair's_order": {"agree": 2, "disagree": 0, "too_close_to_tell": 1}}, "HSE06-D3(BJ) against r²SCAN+rVV10": {"on_each_member's_sign": {"agree": 3, "disagree": 0}, "on_each_pair's_order": {"agree": 2, "disagree": 0, "too_close_to_tell": 1}, "mean_difference": -0.173, "mean_absolute_difference_as_percent_of_the_mean_size": 6.5, "mean_absolute_difference_in_changes_between_members_as_percent_of_their_mean_size": 5.9}, "rev-vdW-DF2 against r²SCAN+rVV10": {"on_each_member's_sign": {"agree": 3, "disagree": 0}, "on_each_pair's_order": {"agree": 2, "disagree": 0, "too_close_to_tell": 1}, "mean_difference": 0.177, "mean_absolute_difference_as_percent_of_the_mean_size": 6.6, "mean_absolute_difference_in_changes_between_members_as_percent_of_their_mean_size": 14.7}, "RPBE against r²SCAN+rVV10": {"on_each_member's_sign": {"agree": 3, "disagree": 0}, "on_each_pair's_order": {"agree": 2, "disagree": 0, "too_close_to_tell": 1}, "mean_difference": 0.117, "mean_absolute_difference_as_percent_of_the_mean_size": 4.4, "mean_absolute_difference_in_changes_between_members_as_percent_of_their_mean_size": 12.5}}}, {"quantity": "the segregation energy from a deep layer to the lowest site in the second outermost layer of the atoms that it replaces, with any cover left in place, in eV", "methods_and_checks": ["Plane-wave PAW DFT on slabs in the DFT code, with no zero-point terms. The structures were relaxed with r²SCAN+rVV10, and any other method is a single point on those. This sort of step missed our check against measurements. Against 6 measured segregation enthalpies on Si(001) and Ge(001), r²SCAN+rVV10 was off by 0.29 eV on average (53% of their mean size), and too low in 4. On the same structures the error was 0.30 eV (53%) in HSE06-D3(BJ), 0.26 eV (47%) in rev-vdW-DF2, 0.28 eV (51%) in RPBE. Of 9 differences over 0.3 eV between those cases, r²SCAN+rVV10 had the right sign in 8, and was off by 0.39 eV (72%) on average. The references are all one laboratory's, from growth that may not have reached equilibrium, and no compound was checked. RPBE has no dispersion term, so can put a state that dispersion binds, as it does a large adsorbed molecule, far too high. The methods' agreement is therefore also counted without it. "], "members": [{"member": "(001)-2×1", "note": "Its own record lists a doubt. On a finer k-mesh, r²SCAN+rVV10 gives -1.13 eV. Its deep reference's carrier lies at the surface, so the value depends on that depth. The program warned of one of its states in HSE06-D3(BJ).", "r²SCAN+rVV10": -1.21, "HSE06-D3(BJ)": -1.37, "rev-vdW-DF2": -1.04, "RPBE": -1.04}, {"member": "(001)-2×1 in a cell of four dimers", "note": "Its own record lists a doubt. On a finer k-mesh, r²SCAN+rVV10 gives -1.27 eV.", "r²SCAN+rVV10": -1.23, "HSE06-D3(BJ)": -1.43, "rev-vdW-DF2": -1.02, "RPBE": -1.04}, {"member": "(111)-2×2 with adatoms", "note": "Its own record lists a doubt. The program warned of one of its states in HSE06-D3(BJ).", "r²SCAN+rVV10": -2.21, "HSE06-D3(BJ)": -2.15, "rev-vdW-DF2": -1.98, "RPBE": -2.1}], "agreement": {"margin": 0.03, "all methods but RPBE": {"on_each_member's_sign": {"agree": 3, "disagree": 0}, "on_each_pair's_order": {"agree": 2, "disagree": 0, "too_close_to_tell": 1}}, "all methods": {"on_each_member's_sign": {"agree": 3, "disagree": 0}, "on_each_pair's_order": {"agree": 2, "disagree": 0, "too_close_to_tell": 1}}, "HSE06-D3(BJ) against r²SCAN+rVV10": {"on_each_member's_sign": {"agree": 3, "disagree": 0}, "on_each_pair's_order": {"agree": 2, "disagree": 0, "too_close_to_tell": 1}, "mean_difference": -0.1, "mean_absolute_difference_as_percent_of_the_mean_size": 9.0, "mean_absolute_difference_in_changes_between_members_as_percent_of_their_mean_size": 26.0}, "rev-vdW-DF2 against r²SCAN+rVV10": {"on_each_member's_sign": {"agree": 3, "disagree": 0}, "on_each_pair's_order": {"agree": 2, "disagree": 0, "too_close_to_tell": 1}, "mean_difference": 0.203, "mean_absolute_difference_as_percent_of_the_mean_size": 13.1, "mean_absolute_difference_in_changes_between_members_as_percent_of_their_mean_size": 6.0}, "RPBE against r²SCAN+rVV10": {"on_each_member's_sign": {"agree": 3, "disagree": 0}, "on_each_pair's_order": {"agree": 2, "disagree": 0, "too_close_to_tell": 1}, "mean_difference": 0.157, "mean_absolute_difference_as_percent_of_the_mean_size": 10.1, "mean_absolute_difference_in_changes_between_members_as_percent_of_their_mean_size": 8.0}}}]}